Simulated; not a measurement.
{"formula": "SnNb4Se8", "space_group": "C2/m", "property": "relaxed structure and formation energy", "method": {"name": "r²SCAN+rVV10", "program": "dft", "known_error": "On layered crystals in our tests, it missed measured formation enthalpies by 0.08 eV per atom and volumes by 1.9% on average. Its competing phases and elements may have used any of our builds. Put on one zero, their energies agreed within 0.13 meV per atom in nine of ten, but about one magnetic run in fifty ended in another state."}, "notes": ["A learned potential took the relaxation's first steps, and DFT finished it. No distortion of lower symmetry was looked for, except any that an order of spins or orbitals brings, so the crystal may be unstable against one.", "The values with spin–orbit coupling rest on a further run, with no atom moved. All the others leave it out.", "The hull is built from a list of measured and predicted phases of these elements, in the same method. Most of those were relaxed by a learned potential and then loosely by DFT, which in a few left the potential's cell as it was.", "In our tests the cohesive energies of 22 transition metals missed by 0.4 eV per atom on average, and a compound carries its elements' errors in proportion.", "The states at the Fermi level are averaged over about 0.1 eV.", "A label such as Nb1 counts that element's sites, in the structure's order.", "The formation energy is relative to grey Sn, bcc Nb and trigonal Se.", "Our list of phases has no other structure of this formula, so none was compared."], "structure": {"cell": {"a": 28.335, "b": 3.503, "c": 6.035, "beta": 102.27}, "sites": [["Sn", "2a", 0, 0, 0], ["Nb", "4i", 0.137, 0, 0.1265], ["Nb", "4i", 0.3631, 0, 0.3518], ["Se", "4i", 0.0752, 0, 0.7363], ["Se", "4i", 0.1969, 0, 0.8632], ["Se", "4i", 0.3053, 0, 0.6369], ["Se", "4i", 0.4221, 0, 0.7505]], "relaxed_in": "r²SCAN+rVV10", "before_relaxation": {"source": "a calculated one, made by putting other elements into a structure from the Materials Project or the Crystallography Open Database and relaxing it with the learned potential PET-OMat", "space_group": "C2/m", "cell": {"a": 29.391, "b": 3.514, "c": 6.121, "beta": 101}, "sites": [["Sn", "2a", 0, 0, 0], ["Nb", "4i", 0.1341, 0, 0.1408], ["Nb", "4i", 0.3653, 0, 0.3476], ["Se", "4i", 0.0761, 0, 0.7539], ["Se", "4i", 0.1923, 0, 0.8668], ["Se", "4i", 0.3091, 0, 0.6349], ["Se", "4i", 0.423, 0, 0.7336]]}}, "values": {"formation_energy_eV_per_atom": -0.929, "energy_above_hull_meV_per_atom": 24, "cohesive_energy_eV_per_atom": 4.94, "band_gap_eV": 0.0, "states_at_fermi_level_per_eV_per_atom": 0.48, "unenhanced_sommerfeld_coefficient_mJ_per_K2_per_mol_of_atoms": 1.12, "density_g_per_cm3": 6.37, "volume_Å3_per_atom": 22.51, "magnetic_order": "none", "formation_energy_with_spin_orbit_eV_per_atom": -0.927, "band_gap_with_spin_orbit_eV": 0.0, "states_at_fermi_level_with_spin_orbit_per_eV_per_atom": 0.48, "dimensions_of_bonding": 2, "is_polar": false, "nearest_neighbours_Å": {"Nb–Se": 2.56, "Sn–Se": 2.92}, "neighbours": {"Sn": "6 Se (2 at 2.92 and 4 at 2.97 Å) and 2 Sn at 3.50 Å", "Nb1 and Nb2": "6 Se at 2.56 to 2.64 Å and 6 Nb at 3.38 to 3.60 Å [NbSe₆ trigonal prism]", "Se1": "3 Nb (2 at 2.61 and 1 at 2.62 Å) and 1 Sn at 2.92 Å", "Se2": "3 Nb (1 at 2.56 and 2 at 2.59 Å)", "Se3": "3 Nb (2 at 2.61 and 1 at 2.62 Å)", "Se4": "3 Nb (1 at 2.62 and 2 at 2.64 Å) and 2 Sn at 2.97 Å"}, "shortest_distances_of_other_pairs_Å": {"Sn–Nb": 3.79}, "lowest_mixture_of_other_formulas": [{"formula": "SnNb3Se6", "space_group": "P6_3/mcm", "share_of_atoms": 0.769, "formation_energy_eV_per_atom": -0.937, "structure_is_by_analogy": true}, {"formula": "NbSe2", "space_group": "P6_3/mmc", "share_of_atoms": 0.231, "formation_energy_eV_per_atom": -1.009, "structure_is_from": "the Materials Project"}], "energy_above_that_mixture_meV_per_atom": 24}, "notes_on_the_results": {"notes": ["Through its 6 Se, Sn shares faces with 2 Nb, edges with 2 Sn, and corners with 12 Nb. Through its 6 Se, Nb1 shares a face with 1 Sn, edges with 6 Nb, and corners with 2 Sn. Through its 6 Se, Nb2 shares edges with 6 Nb, and corners with 4 Sn.", "The strongest bonds, judged by their lengths, form layers, and the shortest contact between those is Se–Se at 3.57 Å.", "Weak moments appear on a coarse mesh of k-points, but not on the finest."]}, "run_times": {"relaxation_and_ground_state": ["The learned potential PET-MAD, first guess at the structure, which DFT may not use (13 atoms): 11 s on 4 vCPUs (Intel Xeon).", "r²SCAN+rVV10 single point, 14 runs: from 7 s (13 atoms, 120 k-points, light settings) to 40 s (26 atoms, 60 k-points, spin-polarised, light settings) on 16 vCPUs (AMD EPYC), summing to 3.9 min.", "r²SCAN+rVV10 relaxation, 4 runs (13 atoms): from 34 s (320 k-points, 5 steps) to 80 s (144 k-points, spin-polarised, 9 steps) on 16 vCPUs (AMD EPYC), summing to 3.9 min.", "r²SCAN+rVV10 single point with band energies (13 atoms, 192 k-points, bands at 214 k-points): 31 s on 16 vCPUs (AMD EPYC).", "r²SCAN+rVV10 single point with density of states (13 atoms, 75 k-points, 600-point k-mesh for the density of states): 17 s on 16 vCPUs (AMD EPYC).", "r²SCAN+rVV10+SOC single point with density of states (13 atoms, 75 k-points, 600-point k-mesh for the density of states): 64 s on 16 vCPUs (AMD EPYC).", "Together these used 2.6 vCPU-hours."]}}